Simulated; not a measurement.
{"formula": "Sr2Fe2O5", "space_group": "Ima2", "property": "refractive index and optical absorption", "method": {"name": "r²SCAN+U by independent particles, moved to HSE06's gap, without excitons, local fields, phonons or spin–orbit coupling", "program": "dft", "known_error": "We have no test on magnets, and in our tests on 54 other crystals with direct gaps over 1.2 eV, it missed the refractive index measured below the gap by 3% on average."}, "notes": ["In a magnet one shift for all transitions is crude, and those within an ion's own shell, which colour many such crystals, are missing.", "The onsets share the error of HSE06's gap. In our tests on 44 magnetic insulators of 3d metals, HSE06 missed the measured gap, mostly an edge of absorption, by 0.7 eV on average, and was usually too wide.", "The remaining notes are on the crystal's structure and ground state.", "In our tests on oxides, the gap in r²SCAN with a U missed measured ones by 0.5 eV on average, and was about as often too wide as too narrow.", "r²SCAN+U can choose the wrong magnetic order, or give one to a crystal that really has none."], "values": {"refractive_index_at_long_wavelengths": 2.04, "electronic_permittivity": 4.15, "refractive_index_at_589_nm": 2.12, "refractive_index_at_589_nm_by_polarisation": {"along a": 2.15, "along b": 2.1, "along c": 2.1}, "birefringence_at_long_wavelengths": 0.041, "birefringence_at_589_nm": 0.048, "abbe_number": 17, "onset_of_direct_absorption_at_1_per_μm_eV": 3.58, "onset_above_band_gap_eV": 0.32, "onset_of_direct_absorption_at_10_per_μm_eV": 4.1, "direct_absorption_at_589_nm_per_μm": 0, "efficiency_of_an_ideal_solar_cell_0.5_μm_thick_by_direct_absorption_percent": 1.1}, "structure": {"cell": {"a": 15.473, "b": 5.708, "c": 5.543}, "sites": [["Sr", "8c", 0.1087, 0.017, 0], ["Fe", "4a", 0, 0, 0.4953], ["Fe", "4b", 0.25, 0.5683, 0.0356], ["O", "4b", 0.25, 0.6408, 0.3698], ["O", "8c", 0.0086, 0.7474, 0.2468], ["O", "8c", 0.1397, 0.0514, 0.4808]], "relaxed_in": "r²SCAN+U (U = 2.5 eV on Fe)", "starting_structure": "a calculated one from the Materials Project"}, "ground_state": {"method": "r²SCAN+U", "program": "dft", "energy_above_hull_meV_per_atom": 0, "magnetic_order": "antiferromagnetic"}, "notes_on_the_results": {"notes": ["Every transition is moved up by 1.00 eV, which makes the least direct gap 3.30 eV, as in HSE06. The band gap in HSE06 is 3.26 eV, and without phonons nothing is absorbed between the two.", "The transition across r²SCAN+U's least direct gap is weak: its Kane energy 2|p|²/m is 0.03 eV, as a mean over polarisations (0.00 along a, 0.00 along b and 0.09 along c). That is summed over the 2 transitions within about 0.03 eV of the lowest. The first transition at that point whose mean Kane energy is 1 eV or more lies 1.43 eV higher.", "Some polarisation reaches 1 per μm at 3.56 eV, and at 3.77 eV all of them do, a spread of 0.21 eV. By axis, it is first reached at 3.77 eV along a, 3.62 eV along b and 3.56 eV along c.", "Up to 10 eV, the mean ε₂, smoothed, has a peak of 6.3 at 5.2 eV."]}, "run_times": {"this_property": ["HSE06 single point with band energies (36 atoms, 18 k-points, bands at 7 k-points, spin-polarised): 1.9 min on 32 vCPUs (AMD EPYC).", "r²SCAN+U single point with independent-particle optics, 2 runs (36 atoms, 80 k-points, spin-polarised): 4.0 min (1 k-point for the optics, 131 empty bands) and 43 min (186 empty bands) on 16 vCPUs.", "Together these used 13 vCPU-hours."]}}